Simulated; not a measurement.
{"formula": "YZnPO", "space_group": "R-3m", "property": "point defect", "of": {"defect": "Y on Zn's site"}, "method": {"name": "HSE06 supercell at one k-point, with the atoms held where r²SCAN left them after a search in PBEsol, and corrected for its size", "program": "VASP 6.6.1, with our DFT code for the band gap and the permittivities, and pydefect 0.10.1 for the correction", "known_error": "This sort of defect wasn't checked systematically, but donors' levels deeper than 0.1 eV were 0.3 eV from measured ones on average, and anion vacancies' 0.5 eV."}, "notes": ["Charges from +1 to −3 were calculated, in a supercell of 56 atoms whose images lie 10.3 Å apart. There, at one mean-value k-point, away from Γ, VASP relaxed 21 defect structures with PBEsol, and then, with r²SCAN, the best at each charge that the defect held. A relaxation stops, often at its first step in the second functional, once it is predicted to gain under 4 meV more in the first or 8 meV in the second, and that gain is counted. One that runs out of steps may have up to 50 meV left. The size correction (after Kumagai and Oba) uses a static permittivity of 16 to 21 by axis.", "VASP then ran HSE06 on six of the defect's structures and on the perfect cell, with the atoms held. Those are the states that were stable in r²SCAN or might become so, and the hybrid hasn't tested any other charge. The valence-band top is the perfect cell's highest level, moved by r²SCAN's step from its k-point to the true top, and the gap of 2.0 eV is HSE06's by our DFT code.", "This Y has its usual valence at a charge of +1, so at −1 the last electrons may be trapped on the host's atoms beside it. Only the nearest neighbours are listed, so longer bonds may be left out.", "The remaining notes are on the crystal's structure and ground state.", "The gap in r²SCAN is typically 20 to 30% too narrow, by our tests."], "caution": "The crystal's structure or ground state is in some doubt; see the notes after the results.", "structure": {"cell": {"a": 3.875, "c": 30.299}, "sites": [["Y", "6c", 0, 0, 0.1203], ["Zn", "6c", 0, 0, 0.3037], ["P", "6c", 0, 0, 0.3877], ["O", "6c", 0, 0, 0.1945]], "relaxed_in": "r²SCAN", "starting_structure": "a calculated one from the Materials Project"}, "values": {"host_band_gap_eV": 2.04, "stable_charges": [1, -1], "further_charges_may_be_stable": true, "transition_levels": [{"charges": "+1/-1", "above_valence_band_eV": 1.64, "below_conduction_band_eV": 0.4}]}, "ground_state": {"method": "r²SCAN", "program": "our DFT code", "energy_above_hull_meV_per_atom": 0, "magnetic_order": "none"}, "notes_on_the_results": {"notes": ["As the Fermi level rises through the gap, the defect's charge goes from +1 to −1. (+1/−1) lies 1.64 eV above the valence-band top and 0.40 eV below the conduction-band bottom. It takes more than one electron at once, but there the charge 0 lies 0.00 eV higher, so near that a negative U isn't shown.", "Counting from the valence-band top, the study from r²SCAN's energies, in the same gap, has (+1/0) at 1.57 eV; (0/−1) at 1.68 eV; (−1/−2) at 2.01 eV. That study's energy at a charge of 0 isn't plain r²SCAN's, whose self-interaction tends to spread a carrier. The trapped electron's energy is taken from its orbital, as calculated in the same structure without that carrier. Not all of that study's levels are settled.", "At a charge of +1, it has 4 P at 2.55 to 2.63 Å and 3 Zn at 3.00 Å, where Zn had 4 P at 2.36 to 2.54 Å and 3 Zn at 2.87 Å. At a charge of −1, it has 4 P at 2.57 to 2.67 Å and 3 Zn at 2.73 to 3.03 Å, where Zn had 4 P at 2.36 to 2.54 Å and 3 Zn at 2.87 Å, and lies 0.3 Å off the site.", "With self-interaction taken out, the study in r²SCAN traps an electron 0.47 eV from the conduction-band bottom, at a charge of 0. Methods can differ by half an eV or more on such a carrier, even on one structure.", "The remaining notes are on the crystal's structure and ground state.", "Learned potentials relaxed some other structures of this formula and put them higher, and DFT didn't calculate them, so one may still be lower."]}, "run_times": {"this_property": ["Our DFT code, r²SCAN single point (8 atoms, 100 k-points): 6 s on 4 vCPUs (AMD EPYC).", "Our DFT code, HSE06 single point with band energies (8 atoms, 100 k-points, bands at 2 k-points): 32 s on 16 vCPUs (AMD EPYC).", "Our DFT code, r²SCAN single point with band energies (8 atoms, 169 k-points, bands at 4 k-points): 7 s on 4 vCPUs (AMD EPYC).", "Our DFT code, r²SCAN DFPT Γ-point phonons, permittivity and Born charges with their ground state (8 atoms, 121 k-points, further k-points of its own for the field's response): 25 s on 16 vCPUs (AMD EPYC).", "pydefect, finite-size charge corrections, 30 runs: 2 to 4 s each on 4 vCPUs (AMD EPYC), summing to 84 s.", "Its runs, timed or not, include those on the perfect crystal, and the semilocal search for the defect's structures."]}}